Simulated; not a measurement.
{"material": "Pt(111) on TaSi₂(11−21) (C40 structure)", "family": "metal films on ceramics with which they would react", "design": {"metal": "Pt(111)", "substrate": "TaSi2(11-21)"}, "interface": "Pt(111) on TaSi₂(11−21) (C40 structure)", "metal_structure": "fcc", "model": "A clean film on a clean face, at 0 K. It is strained to a common cell with at least six of its atoms to a layer, and never to a smaller one or a multiple of that, even where the two lattices match, so it usually meets the face at many different sites. The work of adhesion is the work to part them, or twice the metal's surface energy if that is less. The contact angle follows from it by the Young–Dupré equation.", "method": "r²SCAN+rVV10 with PAW at 450 eV, in the DFT code. The learned potential PET-MAD searched for the face's reconstruction and the film's placing, and DFT relaxed the lowest that it found, with the ceramic's lower half held and the film's outer layers rigid. There is no dipole correction. Each material's crystal and surface energy, and an insulator's band edges, were calculated once beforehand, and aren't among this design's timed runs.", "check_against_measurements": {"summary": "This method failed its check. On 45 pairs that would react, changes in the work of adhesion were 1.3 J/m² from those of liquid drops, mostly read at second hand, where 0.45 was allowed and predicting none gives 0.94. Under half of the large changes had the right sign. The drops' works were divided by 0.78, for temperature. A real drop lies on the products of its reaction, while this film lies on the unreacted crystal. The angle was not scored, and the height and any barrier are unchecked.", "properties": {}}, "caution": "Some of these results are doubtful; see the notes after them.", "work_of_adhesion_J_per_m2": 4.2, "work_to_part_J_per_m2": 4.8, "work_to_part_before_sides_relax_J_per_m2": 5.51, "work_to_part_by_PET_MAD_J_per_m2": 4.17, "given_back_as_sides_relax_J_per_m2": {"film": 0.49, "ceramic": 0.21}, "contact_angle_degrees": 0, "metal_surface_energy_J_per_m2": 2.1, "ceramic_surface_energy_mean_of_both_faces_J_per_m2": 2.35, "first_layer_above_highest_ceramic_atom_angstrom": 1.72, "first_layer_to_nearest_ceramic_atom": {"Pt–Si": {"least_angstrom": 2.34, "mean_angstrom": 2.54, "film_atoms": 9, "film_atoms_near_the_least": 8, "near_means_within_angstrom": 0.35}, "Pt–Ta": {"least_angstrom": 2.64, "mean_angstrom": 2.9, "film_atoms": 9, "film_atoms_near_the_least": 8, "near_means_within_angstrom": 0.35}}, "in_the_top_angstrom_of_a_cell_of_the_bare_face": "6 Si and 3 Ta", "area_angstrom2": 57.6, "film_principal_strains": [-0.0086, -0.0328], "angle_as_laid_between_film_shortest_in_plane_bond_and_face_shortest_repeat_degrees": 0.0, "k_mesh": [4, 4, 1], "crystals": ["TaSi₂ is indexed in P6422, with a = 4.767 Å, c = 6.556 Å, as DFT relaxed it. It started from the Crystallography Open Database's entry 1532207, which PET-MAD relaxed first."], "structure_relaxed_by_PET_MAD": {"cell_angstrom": [[3.901, 7.105, 0.0], [-8.105, 0.0, 0.0], [0.0, 0.0, 27.441]], "elements": ["Si", "Ta", "Si", "Ta", "Si", "Si", "Si", "Ta", "Si", "Si", "Ta", "Si", "Ta", "Si", "Si", "Si", "Ta", "Si", "Si", "Ta", "Si", "Ta", "Si", "Si", "Si", "Ta", "Si", "Si", "Ta", "Si", "Ta", "Si", "Si", "Si", "Ta", "Si", "Pt", "Pt", "Pt", "Pt", "Pt", "Pt", "Pt", "Pt", "Pt", "Pt", "Pt", "Pt", "Pt", "Pt", "Pt", "Pt", "Pt", "Pt", "Pt", "Pt", "Pt", "Pt", "Pt", "Pt", "Pt", "Pt", "Pt", "Pt", "Pt", "Pt", "Pt", "Pt", "Pt", "Pt", "Pt", "Pt"], "positions_angstrom": [[-1.431, 4.74, 5.5], [0.03, 2.428, 5.718], [-6.653, 0.162, 5.658], [1.06, 5.326, 5.982], [-4.109, 0.518, 5.812], [-5.607, 3.129, 5.872], [-2.431, 2.537, 6.167], [-3.832, 4.926, 6.389], [-1.007, 0.098, 6.205], [-6.672, 1.582, 7.733], [-1.391, 6.362, 7.795], [-0.016, 4.035, 7.862], [-4.177, 2.273, 8.046], [1.133, 6.946, 8.087], [2.431, 4.708, 8.165], [-3.903, 6.522, 8.469], [-1.067, 1.767, 8.523], [-2.434, 4.117, 8.577], [0.006, 5.578, 9.96], [1.388, 3.215, 10.033], [-5.296, 0.898, 10.02], [2.468, 6.258, 10.404], [-4.189, 3.823, 10.361], [-2.856, 1.541, 10.362], [-1.118, 3.397, 10.688], [-2.448, 5.731, 10.78], [0.372, 0.938, 10.836], [-5.273, 2.374, 12.107], [-3.924, 0.155, 12.29], [1.302, 4.985, 12.3], [-2.793, 3.007, 12.634], [-4.228, 5.457, 12.554], [-1.396, 0.639, 12.741], [-6.472, 0.335, 13.011], [0.334, 2.673, 12.849], [-1.089, 4.935, 13.094], [-4.092, 6.506, 14.667], [1.37, 6.506, 14.652], [-1.472, 11.074, 13.942], [-1.309, 6.535, 14.862], [4.053, 11.262, 15.113], [-2.733, 8.898, 15.126], [1.201, 11.304, 15.003], [2.632, 8.943, 14.886], [-0.037, 8.888, 14.804], [-4.092, 8.099, 17.327], [1.339, 8.118, 17.263], [-5.372, 5.754, 17.137], [-1.34, 8.121, 17.335], [0.05, 5.786, 17.32], [-2.734, 10.514, 17.372], [-2.687, 5.78, 17.291], [2.62, 10.497, 17.357], [-0.088, 10.509, 17.266], [4.022, 9.736, 19.674], [1.32, 9.736, 19.674], [2.722, 7.368, 19.674], [-1.381, 9.736, 19.674], [0.02, 7.368, 19.674], [1.422, 4.999, 19.674], [-2.682, 7.368, 19.674], [-1.28, 4.999, 19.674], [-3.982, 4.999, 19.674], [-4.016, 6.578, 21.941], [1.388, 6.578, 21.941], [-1.415, 11.315, 21.941], [-1.314, 6.578, 21.941], [3.988, 11.315, 21.941], [-2.715, 8.947, 21.941], [1.287, 11.315, 21.941], [2.688, 8.947, 21.941], [-0.014, 8.947, 21.941]]}, "structure_relaxed_by_DFT": {"cell_angstrom": [[3.901, 7.105, 0.0], [-8.105, 0.0, 0.0], [0.0, 0.0, 27.441]], "elements": ["Si", "Ta", "Si", "Ta", "Si", "Si", "Si", "Ta", "Si", "Si", "Ta", "Si", "Ta", "Si", "Si", "Si", "Ta", "Si", "Si", "Ta", "Si", "Ta", "Si", "Si", "Si", "Ta", "Si", "Si", "Ta", "Si", "Ta", "Si", "Si", "Si", "Ta", "Si", "Pt", "Pt", "Pt", "Pt", "Pt", "Pt", "Pt", "Pt", "Pt", "Pt", "Pt", "Pt", "Pt", "Pt", "Pt", "Pt", "Pt", "Pt", "Pt", "Pt", "Pt", "Pt", "Pt", "Pt", "Pt", "Pt", "Pt", "Pt", "Pt", "Pt", "Pt", "Pt", "Pt", "Pt", "Pt", "Pt"], "positions_angstrom": [[-1.431, 4.74, 5.5], [0.03, 2.428, 5.718], [-6.653, 0.162, 5.658], [1.06, 5.326, 5.982], [-4.109, 0.518, 5.812], [-5.607, 3.129, 5.872], [-2.431, 2.537, 6.167], [-3.832, 4.926, 6.389], [-1.007, 0.098, 6.205], [-6.672, 1.582, 7.733], [-1.391, 6.362, 7.795], [-0.016, 4.035, 7.862], [-4.177, 2.273, 8.046], [1.133, 6.946, 8.087], [2.431, 4.708, 8.165], [-3.903, 6.522, 8.469], [-1.067, 1.767, 8.523], [-2.434, 4.117, 8.577], [0.003, 5.581, 9.974], [1.4, 3.223, 10.045], [-5.276, 0.879, 10.026], [2.465, 6.25, 10.438], [-4.192, 3.816, 10.377], [-2.85, 1.548, 10.39], [-1.111, 3.37, 10.695], [-2.46, 5.73, 10.792], [0.363, 0.953, 10.844], [-5.259, 2.373, 12.123], [-3.905, 0.142, 12.295], [1.346, 4.97, 12.349], [-2.776, 3.039, 12.656], [-4.221, 5.484, 12.592], [-1.388, 0.662, 12.776], [-6.454, 0.332, 13.007], [0.354, 2.677, 12.858], [-1.074, 4.945, 13.087], [-4.055, 6.488, 14.725], [1.41, 6.474, 14.68], [-1.429, 11.042, 13.959], [-1.272, 6.539, 14.874], [4.06, 11.252, 15.116], [-2.704, 8.892, 15.129], [1.248, 11.286, 15.037], [2.67, 8.918, 14.905], [-0.001, 8.884, 14.858], [-4.074, 8.096, 17.327], [1.361, 8.109, 17.236], [-5.353, 5.744, 17.102], [-1.315, 8.119, 17.32], [0.073, 5.779, 17.31], [-2.715, 10.513, 17.343], [-2.666, 5.778, 17.288], [2.639, 10.489, 17.352], [-0.072, 10.506, 17.258], [4.021, 9.729, 19.622], [1.32, 9.729, 19.622], [2.721, 7.361, 19.622], [-1.382, 9.729, 19.622], [0.02, 7.361, 19.622], [1.421, 4.992, 19.622], [-2.682, 7.361, 19.622], [-1.281, 4.992, 19.622], [-3.982, 4.992, 19.622], [-4.016, 6.571, 21.889], [1.387, 6.571, 21.889], [-1.416, 11.308, 21.889], [-1.314, 6.571, 21.889], [3.988, 11.308, 21.889], [-2.716, 8.94, 21.889], [1.286, 11.308, 21.889], [2.688, 8.94, 21.889], [-0.014, 8.94, 21.889]]}, "work_of_adhesion_is_capped": "The calculated work to part is larger than the metal's own work of cohesion, so the work of adhesion is the latter. The work to part is the interface's, and a margin of under about 0.1 J/m² doesn't settle which would break first.", "notes_on_the_results": {"warnings": ["The first layer has been pulled out of shape. For 1 of its 9 Pt, the nearest atom of the film's other layers is 3.61 Å away, against 2.75 Å as it was laid. Parting the film just behind that layer wasn't calculated.", "By PET-MAD's energies of known phases, these two would react, by 0.62 eV an atom. This is their contact before any new phase has grown."]}, "run_times": ["search of a film's placings with PET-MAD (72 atoms): 79 s on 16 vCPUs (AMD EPYC).", "r²SCAN+rVV10 relaxation of a slab, 5 runs (36 to 72 atoms): 85 to 974 s each on 16 vCPUs (Intel Xeon)."]}